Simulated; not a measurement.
{"formula": "SrPt2Au3", "space_group": "P6/mmm", "property": "Mössbauer parameters", "of": {"nucleus": "197Au"}, "method": {"name": "r²SCAN", "program": "dft", "known_error": "Those of linear gold(I) were 11 to 38% too small, and those of square-planar gold(III) up to 1.9 mm/s off, most of all where the measured one is near zero."}, "notes": ["Spin–orbit coupling is left out, which can move the gradients at and beside Pt and Au. In our tests it moved some heavy elements' by next to nothing, and Bi's in Bi₂Se₃ by over half."], "values": {"sites": {"Au": {"isomer_shift_mm_per_s": null, "quadrupole_splitting_mm_per_s": 2.97, "Vzz_1e21_V_per_m2": 27.2, "asymmetry": 0.42, "Vzz_axis": "at right angles to c"}}}, "structure": {"cell": {"a": 5.587, "c": 4.489}, "sites": [["Sr", "1a", 0, 0, 0], ["Pt", "2c", "1/3", "2/3", 0], ["Au", "3g", 0.5, 0, 0.5]], "relaxed_in": "r²SCAN", "starting_structure": "a calculated one from the Alexandria database"}, "ground_state": {"method": "r²SCAN", "program": "dft", "energy_above_hull_meV_per_atom": 65, "magnetic_order": "none"}, "notes_on_the_results": {"notes": ["The parameters are for atoms at rest. Velocities are for the γ ray of 77.3 keV. The splitting has the sign of eQVzz, for the ground level's tabulated quadrupole moment Q of +547 mb (Stone, IAEA, INDC(NDS)-0833, 2021).", "At Au the isomer shift comes out as +1.54 mm/s.", "By Löwdin's projections in the DFT code, Au's d orbitals hold 9.67 electrons, and dxy + dx²−y² − (dxz + dyz)/2 − dz² is −0.06, with z along the axis of Vzz. These counts move charge from anions to cations, so they compare only between sites with like neighbours, and to about 0.03 electron. A positive imbalance makes Vzz more positive, but uneven p orbitals, which aren't counted, often outweigh it.", "The isomer shift is against a source in Pt, from the density at the nucleus by a straight line that is fitted to the measured shifts of 12 sites. It misses those by nearly a fifth of their range, so the shift isn't given as a value."]}, "run_times": {"this_property": ["r²SCAN single point with electric field gradients (6 atoms, 4,050 k-points): 52 s on 4 vCPUs (Intel Xeon).", "r²SCAN single point with electric field gradients on a coarser k-mesh as a check (6 atoms, 2,016 k-points): 50 s on 4 vCPUs (Intel Xeon).", "r²SCAN single point (6 atoms, 891 k-points): 13 s on 4 vCPUs (AMD EPYC).", "Together these used 7.7 vCPU-minutes."]}}